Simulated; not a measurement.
{"series": "Ions by the loss of Br from MBr3(NCMe), in the gas", "what_changes": "the central atom, M", "about": "These values are gathered from the members' own records, and the series may have further members that aren't given here. A pair of members is compared in the methods that have both. The methods disagree on it if two put it in opposite orders, each by more than any stated margin, and it's otherwise too close to tell if one is within that margin. Signs are counted likewise. A percentage is null where the mean size is within the margin. Agreement between methods doesn't show that they're right.", "quantities": [{"quantity": "the threshold at 0 K of dissociative attachment, with the electron on what is lost, in eV", "methods_and_checks": ["A threshold is the least energy that an electron has to bring for the parts at rest, with no barrier or resonance calculated, and a negative one means that the step gives out energy. Single points in PySCF, in a triple-zeta basis with diffuse functions (quadruple zeta for CCSD(T)), on ωB97X-D3(BJ) structures, with a shared spin–orbit shift and, unless the value is vertical, zero-point energy. A member may never have been made. Each ion has the lowest form that any start reached. Other isomers weren't searched for, and may lie lower. Thresholds of attachment aren't checked against measurements."], "members": [{"member": "e⁻ + BBr3(NCMe) → BBr2(NCMe) + Br⁻", "ωB97M-V": -0.34, "PBE0-D3(BJ)": -0.46, "r²SCAN-D4": -0.6, "B2GP-PLYP-D3(BJ)": -0.27, "CCSD(T)": -0.25}, {"member": "e⁻ + AlBr3(NCMe) → AlBr2(NCMe) + Br⁻", "note": "AlBr2(NCMe) has 1 further Al–C contact at a bonding distance (2.03 Å).", "ωB97M-V": 1.18, "PBE0-D3(BJ)": 1.06, "r²SCAN-D4": 1.0, "B2GP-PLYP-D3(BJ)": 1.3, "CCSD(T)": 1.25}, {"member": "e⁻ + GaBr3(NCMe) → GaBr2(NCMe) + Br⁻", "ωB97M-V": 0.45, "PBE0-D3(BJ)": 0.46, "r²SCAN-D4": 0.4, "B2GP-PLYP-D3(BJ)": 0.58, "CCSD(T)": 0.54}, {"member": "e⁻ + InBr3(NCMe) → InBr2(NCMe) + Br⁻", "ωB97M-V": 0.14, "PBE0-D3(BJ)": 0.12, "r²SCAN-D4": 0.05, "B2GP-PLYP-D3(BJ)": 0.2, "CCSD(T)": 0.18}], "agreement": {"margin": 0.05, "all methods": {"on_each_member's_sign": {"agree": 3, "disagree": 0, "too_close_to_tell": 1}, "on_each_pair's_order": {"agree": 6, "disagree": 0}}, "PBE0-D3(BJ) against ωB97M-V": {"on_each_member's_sign": {"agree": 4, "disagree": 0}, "on_each_pair's_order": {"agree": 6, "disagree": 0}, "mean_difference": -0.0625, "mean_absolute_difference_as_percent_of_the_mean_size": 12.8, "mean_absolute_difference_in_changes_between_members_as_percent_of_their_mean_size": 10.1}, "r²SCAN-D4 against ωB97M-V": {"on_each_member's_sign": {"agree": 3, "disagree": 0, "too_close_to_tell": 1}, "on_each_pair's_order": {"agree": 6, "disagree": 0}, "mean_difference": -0.145, "mean_absolute_difference_as_percent_of_the_mean_size": 27.5, "mean_absolute_difference_in_changes_between_members_as_percent_of_their_mean_size": 14.8}, "B2GP-PLYP-D3(BJ) against ωB97M-V": {"on_each_member's_sign": {"agree": 4, "disagree": 0}, "on_each_pair's_order": {"agree": 6, "disagree": 0}, "mean_difference": 0.095, "mean_absolute_difference_as_percent_of_the_mean_size": 18.0, "mean_absolute_difference_in_changes_between_members_as_percent_of_their_mean_size": 5.3}, "CCSD(T) against ωB97M-V": {"on_each_member's_sign": {"agree": 4, "disagree": 0}, "on_each_pair's_order": {"agree": 6, "disagree": 0}, "mean_difference": 0.0725, "mean_absolute_difference_as_percent_of_the_mean_size": 13.7, "mean_absolute_difference_in_changes_between_members_as_percent_of_their_mean_size": 3.5}}}, {"quantity": "the threshold at 0 K of dissociative ionisation, in eV", "methods_and_checks": ["A threshold is the least energy that an electron has to bring for the parts at rest, with no barrier or resonance calculated, and a negative one means that the step gives out energy. Single points in PySCF, in a triple-zeta basis with diffuse functions (quadruple zeta for CCSD(T)), on ωB97X-D3(BJ) structures, with a shared spin–orbit shift and, unless the value is vertical, zero-point energy. A member may never have been made. Each ion has the lowest form that any start reached. Other isomers weren't searched for, and may lie lower. The check that follows covers only the members that are marked as within it. On 16 measured thresholds of dissociative ionisation (of halomethanes, three hydrides and three carbonyls), ωB97M-V is off by a mean of 0.25 eV (2.1%), which passes the limit of 3% that was set beforehand, as do its trends."], "members": [{"member": "e⁻ + BBr3(NCMe) → BBr2(NCMe)⁺ + Br + 2 e⁻", "ωB97M-V": 9.21, "PBE0-D3(BJ)": 9.28, "r²SCAN-D4": 9.25, "B2GP-PLYP-D3(BJ)": 9.24, "CCSD(T)": 9.32}, {"member": "e⁻ + AlBr3(NCMe) → AlBr2(NCMe)⁺ (rearranged) + Br + 2 e⁻", "note": "AlBr2(NCMe)⁺ has 1 stretched or broken Al–C bond (3.04 Å). So this value isn't comparable with an intact ion's.", "ωB97M-V": 10.1, "PBE0-D3(BJ)": 10.16, "r²SCAN-D4": 10.2, "B2GP-PLYP-D3(BJ)": 10.15, "CCSD(T)": 10.2}, {"member": "e⁻ + GaBr3(NCMe) → GaBr2(NCMe)⁺ + Br + 2 e⁻", "ωB97M-V": 9.89, "PBE0-D3(BJ)": 9.94, "r²SCAN-D4": 10.01, "B2GP-PLYP-D3(BJ)": 9.97, "CCSD(T)": 9.99}, {"member": "e⁻ + InBr3(NCMe) → InBr2(NCMe)⁺ + Br + 2 e⁻", "ωB97M-V": 9.86, "PBE0-D3(BJ)": 9.88, "r²SCAN-D4": 9.97, "B2GP-PLYP-D3(BJ)": 9.92, "CCSD(T)": 9.96}], "agreement": {"margin": 0.05, "all methods": {"on_each_member's_sign": {"agree": 4, "disagree": 0}, "on_each_pair's_order": {"agree": 5, "disagree": 0, "too_close_to_tell": 1}}, "PBE0-D3(BJ) against ωB97M-V": {"on_each_member's_sign": {"agree": 4, "disagree": 0}, "on_each_pair's_order": {"agree": 5, "disagree": 0, "too_close_to_tell": 1}, "mean_difference": 0.05, "mean_absolute_difference_as_percent_of_the_mean_size": 0.5, "mean_absolute_difference_in_changes_between_members_as_percent_of_their_mean_size": 5.9}, "r²SCAN-D4 against ωB97M-V": {"on_each_member's_sign": {"agree": 4, "disagree": 0}, "on_each_pair's_order": {"agree": 5, "disagree": 0, "too_close_to_tell": 1}, "mean_difference": 0.0925, "mean_absolute_difference_as_percent_of_the_mean_size": 0.9, "mean_absolute_difference_in_changes_between_members_as_percent_of_their_mean_size": 9.3}, "B2GP-PLYP-D3(BJ) against ωB97M-V": {"on_each_member's_sign": {"agree": 4, "disagree": 0}, "on_each_pair's_order": {"agree": 5, "disagree": 0, "too_close_to_tell": 1}, "mean_difference": 0.055, "mean_absolute_difference_as_percent_of_the_mean_size": 0.6, "mean_absolute_difference_in_changes_between_members_as_percent_of_their_mean_size": 5.9}, "CCSD(T) against ωB97M-V": {"on_each_member's_sign": {"agree": 4, "disagree": 0}, "on_each_pair's_order": {"agree": 5, "disagree": 0, "too_close_to_tell": 1}, "mean_difference": 0.103, "mean_absolute_difference_as_percent_of_the_mean_size": 1.0, "mean_absolute_difference_in_changes_between_members_as_percent_of_their_mean_size": 1.1}}}, {"quantity": "the threshold at 0 K of dissociative attachment, with the electron on what remains, in eV", "methods_and_checks": ["A threshold is the least energy that an electron has to bring for the parts at rest, with no barrier or resonance calculated, and a negative one means that the step gives out energy. Single points in PySCF, in a triple-zeta basis with diffuse functions (quadruple zeta for CCSD(T)), on ωB97X-D3(BJ) structures, with a shared spin–orbit shift and, unless the value is vertical, zero-point energy. A member may never have been made. Each ion has the lowest form that any start reached. Other isomers weren't searched for, and may lie lower. Thresholds of attachment aren't checked against measurements."], "members": [{"member": "e⁻ + BBr3(NCMe) → BBr2(NCMe)⁻ (rearranged) + Br", "note": "BBr2(NCMe)⁻ has 1 new B–C contact at a bonding distance (1.49 Å). So this value isn't comparable with an intact ion's.", "ωB97M-V": 0.42, "PBE0-D3(BJ)": 0.5, "r²SCAN-D4": 0.56, "B2GP-PLYP-D3(BJ)": 0.64, "CCSD(T)": 0.52}, {"member": "e⁻ + AlBr3(NCMe) → AlBr2(NCMe)⁻ + Br", "ωB97M-V": 2.24, "PBE0-D3(BJ)": 2.27, "r²SCAN-D4": 2.31, "B2GP-PLYP-D3(BJ)": 2.43, "CCSD(T)": 2.29}, {"member": "e⁻ + GaBr3(NCMe) → GaBr2(NCMe)⁻ (as loosely held pieces) + Br", "note": "GaBr2(NCMe)⁻ has 1 stretched or broken Ga–N bond (7.32 Å). Without the long bond, its pieces are GaBr2 (Hirshfeld charge -0.87) and C2H3N (Hirshfeld charge -0.13). So this value isn't comparable with an intact ion's.", "ωB97M-V": 0.54, "PBE0-D3(BJ)": 0.71, "r²SCAN-D4": 0.81, "B2GP-PLYP-D3(BJ)": 0.78, "CCSD(T)": 0.68}, {"member": "e⁻ + InBr3(NCMe) → InBr2(NCMe)⁻ (as loosely held pieces) + Br", "note": "InBr2(NCMe)⁻ has 1 stretched or broken In–N bond (7.40 Å). Without the long bond, its pieces are InBr2 (Hirshfeld charge -0.87) and C2H3N (Hirshfeld charge -0.13). So this value isn't comparable with an intact ion's.", "ωB97M-V": 0.14, "PBE0-D3(BJ)": 0.2, "r²SCAN-D4": 0.28, "B2GP-PLYP-D3(BJ)": 0.17, "CCSD(T)": 0.14}], "agreement": {"margin": 0.05, "all methods": {"on_each_member's_sign": {"agree": 4, "disagree": 0}, "on_each_pair's_order": {"agree": 6, "disagree": 0}}, "PBE0-D3(BJ) against ωB97M-V": {"on_each_member's_sign": {"agree": 4, "disagree": 0}, "on_each_pair's_order": {"agree": 6, "disagree": 0}, "mean_difference": 0.085, "mean_absolute_difference_as_percent_of_the_mean_size": 10.2, "mean_absolute_difference_in_changes_between_members_as_percent_of_their_mean_size": 6.9}, "r²SCAN-D4 against ωB97M-V": {"on_each_member's_sign": {"agree": 4, "disagree": 0}, "on_each_pair's_order": {"agree": 6, "disagree": 0}, "mean_difference": 0.155, "mean_absolute_difference_as_percent_of_the_mean_size": 18.6, "mean_absolute_difference_in_changes_between_members_as_percent_of_their_mean_size": 9.3}, "B2GP-PLYP-D3(BJ) against ωB97M-V": {"on_each_member's_sign": {"agree": 4, "disagree": 0}, "on_each_pair's_order": {"agree": 6, "disagree": 0}, "mean_difference": 0.17, "mean_absolute_difference_as_percent_of_the_mean_size": 20.4, "mean_absolute_difference_in_changes_between_members_as_percent_of_their_mean_size": 10.3}, "CCSD(T) against ωB97M-V": {"on_each_member's_sign": {"agree": 4, "disagree": 0}, "on_each_pair's_order": {"agree": 6, "disagree": 0}, "mean_difference": 0.0725, "mean_absolute_difference_as_percent_of_the_mean_size": 8.7, "mean_absolute_difference_in_changes_between_members_as_percent_of_their_mean_size": 7.3}}}]}